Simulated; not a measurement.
{"material": "amorphous SiO₂/largely crystalline HfO₂ with an oxide layer of 75% B and 25% Tm", "family": "dipole layers between amorphous silica and largely crystalline hafnia", "design": {"dopant": "Tm", "codopant": "B", "share": 75}, "added_cations_1e14_per_cm2": {"B": 5.44, "Tm": 1.81}, "method": "Learned potentials made this structure. NEP89 quenched the two films, and PET-MAD relaxed them, and then, with every mass set to 25 u, melted the middle of the stack at 5000 K, held it at 3200 K for 4.5 ps, cooled it to 1400 K in 9 ps and then to 100 K, and relaxed it. r²SCAN in our DFT code at 500 eV (PAW, Γ point, dipole correction) then relaxed it for up to 12 steps, towards 0.12 eV/Å. Atoms tagged 0 stayed where the potentials put them, and those tagged 2 moved as one body. The undoped stacks' and crystalline oxides' values were calculated beforehand in our DFT code, with the same PAW files. A threshold shift is the vacuum step of a blank, which is the same stack with a layer of HfO₂, less this stack's. The learned potential is poor for open 4f shells, so it melted Lu in place of Tm, and only the DFT relaxation tells the two apart. There Tm is trivalent, with its 4f electrons held in the core, so their levels are left out of the gap.", "check_against_measurements": "This method missed its check: for six elements, differences between mean shifts were 0.32 V off, where 0.25 was allowed and predicting no change gives 0.44. That supports a large change's direction, and not its size. The other quantities are unchecked. No measured shift was compared for B. No measured shift was compared for Tm.", "limits": "There is no silicon channel, gate metal or fixed charge, and the layer was put at the interface by hand. The potentials have no explicit long-range electrostatics. PET-MAD's energies favour large dipoles more than r²SCAN's do, so it probably exaggerates differences between layers. The slab's free faces can set its gap. The melt's height is fixed by an assumed volume for each oxide, which the added thickness mostly repeats.", "note": "This is one small glass. Its step scatters from glass to glass by 0.6 to 1.2 V, depending on the layer, so only the mean of many is a prediction. A state's shares are as our DFT code divides it among the atoms, and another division would give other shares.", "caution": "Some of these results are doubtful; see the notes after them.", "zero_of_the_shifts": "The blank only adds HfO₂ to HfO₂, which should shift nothing, yet its vacuum step lies 0.26 ± 0.05 V from that of the stack with no layer, for an unknown cause. So the zero of these shifts is unsure by about that much, and those from the blank were mostly more negative than the measured ones. This layer's mean shift is negative from the blank and positive from the stack with no layer, so the calculation doesn't show which way it moves a threshold.", "threshold_shift_of_all_cells_V": {"mean": -0.228, "standard_error": 0.086, "cells": 127, "mean_from_the_stack_with_no_layer": 0.036}, "r2SCAN": {"vacuum_step_hafnia_less_silica_eV": -3.362, "slab_gap_eV": 2.591, "highest_filled_state_shares": {"Si": 0.02, "O": 0.94, "Hf": 0.0, "B": 0.02, "Tm": 0.01}, "lowest_empty_state_shares": {"Si": 0.01, "O": 0.36, "Hf": 0.61, "B": 0.01, "Tm": 0.01}, "threshold_shift_V": 0.96, "largest_force_left_eV_per_angstrom": 0.087, "dopants": {"B": {"effective_coordination_number": 2.95, "oxygen_bond_angstrom": 1.375, "share_of_its_oxygens_on_Si": 0.22, "share_of_its_oxygens_on_Hf": 0.78}, "Tm": {"effective_coordination_number": 5.24, "oxygen_bond_angstrom": 2.212, "share_of_its_oxygens_on_Si": 0.33, "share_of_its_oxygens_on_Hf": 0.75}}, "Si_O_Si_bridges": 40, "oxygens_on_one_Si": 16, "O_O_bonds": 0}, "structure_from_the_learned_potentials": {"cell_angstrom": [10.5, 10.5, 29.0], "elements": "Si O O O O O Si Si Si O O Si O O O O Si O Si O O Si Si O O O Si O O Si O O Si Si O Si O Si O O Si Si Si O O O O O Si O O O O O O O O O Si O O O Si O Si O Si O O O Si O Hf Hf Hf O O O O O O O O O O O O Hf Hf Hf O O Hf Hf Hf O Hf Hf O Hf Hf O O O O O Hf O O O Hf Hf O Hf O O O Hf O Hf O O O O O O O O Hf O O O O O O Hf Hf Hf O Hf O O O O B B O Tm B O B O B O O B O O O O O O Tm O", "tags": "11100010111010010101100000010100011110001100100101010010101101101001010122221122211221111112112221212121112211112111221221111222221221212221112211111111111111111111", "positions_angstrom": [[9.088, 5.366, 11.475], [8.872, 5.143, 9.932], [6.201, 6.834, 10.811], [1.648, 9.165, 5.74], [3.771, 7.743, 5.362], [7.476, 1.032, 6.003], [9.075, 8.288, 12.677], [8.667, 5.42, 8.416], [6.978, 4.507, 13.478], [8.86, 9.646, 11.824], [4.699, 2.657, 11.651], [5.131, 8.196, 6.149], [1.181, 3.115, 17.716], [7.151, 5.95, 8.296], [3.136, 3.356, 7.305], [5.554, 8.58, 12.252], [9.757, 3.975, 6.394], [8.053, 4.418, 12.242], [4.71, 3.02, 7.277], [6.249, 3.071, 13.753], [1.853, 4.246, 9.556], [0.182, 9.459, 6.356], [2.316, 7.725, 6.058], [6.136, 0.165, 8.025], [9.752, 8.157, 6.019], [8.655, 4.036, 7.582], [6.038, 0.501, 6.466], [1.052, 0.349, 12.879], [9.465, 2.635, 5.589], [1.468, 4.198, 11.132], [4.958, 1.707, 6.339], [1.26, 6.576, 5.639], [10.224, 6.617, 6.204], [0.903, 9.567, 13.821], [9.327, 1.49, 12.18], [5.172, 1.981, 10.258], [0.119, 8.319, 13.183], [5.891, 5.716, 7.307], [1.317, 1.88, 8.607], [0.708, 3.971, 7.111], [5.997, 10.457, 9.592], [4.818, 2.43, 13.318], [0.189, 0.71, 8.766], [9.818, 6.382, 7.775], [4.711, 8.62, 15.138], [0.458, 9.828, 7.932], [9.933, 0.17, 5.64], [6.686, 1.295, 10.318], [9.016, 1.282, 6.356], [1.209, 2.632, 11.583], [6.062, 6.858, 6.133], [0.242, 0.421, 10.337], [9.345, 1.273, 7.977], [4.539, 5.926, 8.199], [4.477, 0.484, 10.022], [2.402, 7.455, 7.668], [3.596, 7.408, 10.07], [9.585, 5.311, 5.466], [0.363, 1.264, 11.714], [2.629, 4.907, 12.044], [4.741, 8.423, 7.72], [0.094, 9.854, 15.28], [9.556, 5.161, 15.157], [5.104, 2.772, 8.822], [3.217, 7.953, 15.03], [5.697, 9.625, 5.643], [1.774, 3.389, 8.176], [0.152, 5.0, 11.563], [5.662, 4.224, 6.708], [10.269, 8.386, 17.421], [3.788, 7.325, 8.475], [6.575, 9.072, 10.106], [4.387, 4.545, 23.198], [7.887, 9.798, 23.216], [6.137, 1.881, 22.101], [7.887, 0.766, 21.824], [2.451, 7.687, 16.484], [4.409, 5.135, 17.837], [6.138, 8.503, 23.585], [4.388, 3.292, 21.613], [7.89, 8.547, 21.631], [8.067, 4.735, 14.726], [5.812, 5.562, 13.256], [6.135, 5.692, 23.631], [6.134, 0.446, 23.637], [7.753, 7.861, 17.69], [6.199, 10.369, 18.733], [2.731, 6.206, 18.002], [4.363, 8.827, 19.637], [2.345, 4.793, 14.123], [6.152, 7.669, 19.963], [4.387, 0.765, 21.816], [5.038, 9.889, 16.8], [0.892, 3.782, 19.544], [4.386, 9.799, 23.213], [0.886, 0.766, 21.817], [0.887, 4.546, 23.204], [7.958, 8.8, 19.546], [4.389, 8.545, 21.63], [6.088, 9.774, 13.783], [7.885, 4.545, 23.202], [10.106, 4.306, 16.467], [2.637, 0.449, 23.634], [4.847, 8.18, 17.769], [0.521, 0.523, 18.227], [3.271, 6.58, 14.16], [2.638, 7.135, 22.11], [9.633, 3.253, 23.577], [3.299, 10.417, 19.167], [2.718, 4.714, 19.674], [4.367, 3.63, 19.426], [9.487, 6.3, 18.13], [9.64, 8.505, 23.587], [7.828, 3.591, 19.384], [9.906, 2.03, 19.808], [6.12, 4.62, 19.724], [7.887, 6.02, 21.818], [9.636, 1.884, 22.105], [4.168, 1.957, 18.205], [9.638, 7.136, 22.112], [2.639, 5.694, 23.631], [2.979, 7.436, 19.63], [9.263, 7.334, 19.858], [9.564, 4.61, 19.615], [4.851, 0.844, 13.771], [2.638, 3.254, 23.569], [0.882, 3.293, 21.619], [9.638, 0.448, 23.638], [2.637, 1.882, 22.1], [7.886, 3.293, 21.616], [2.013, 4.75, 16.206], [9.637, 5.694, 23.631], [0.888, 6.018, 21.817], [7.846, 5.101, 17.919], [0.887, 8.544, 21.63], [8.713, 8.604, 15.982], [0.887, 9.8, 23.212], [6.138, 7.136, 22.11], [6.136, 3.251, 23.57], [1.261, 9.698, 16.99], [6.099, 1.979, 20.01], [3.125, 10.314, 16.56], [4.388, 6.018, 21.813], [2.637, 8.506, 23.584], [3.321, 1.281, 19.038], [8.495, 0.411, 12.316], [6.877, 9.809, 15.821], [6.147, 6.276, 18.246], [6.569, 1.236, 18.92], [3.551, 3.217, 14.0], [10.017, 0.814, 19.116], [0.31, 5.057, 14.148], [0.953, 4.047, 16.77], [9.326, 6.646, 15.875], [7.428, 1.963, 18.164], [6.159, 8.129, 11.015], [8.872, 6.919, 11.908], [0.871, 5.742, 18.405], [2.643, 2.1, 19.946], [9.061, 10.37, 19.356], [7.402, 0.496, 13.07], [8.12, 8.417, 14.016], [4.435, 6.477, 11.853], [2.362, 9.048, 14.205]]}, "structure_after_r2SCAN": {"cell_angstrom": [10.5, 10.5, 29.0], "elements": "Si O O O O O Si Si Si O O Si O O O O Si O Si O O Si Si O O O Si O O Si O O Si Si O Si O Si O O Si Si Si O O O O O Si O O O O O O O O O Si O O O Si O Si O Si O O O Si O Hf Hf Hf O O O O O O O O O O O O Hf Hf Hf O O Hf Hf Hf O Hf Hf O Hf Hf O O O O O Hf O O O Hf Hf O Hf O O O Hf O Hf O O O O O O O O Hf O O O O O O Hf Hf Hf O Hf O O O O B B O Tm B O B O B O O B O O O O O O Tm O", "tags": "11100010111010010101100000010100011110001100100101010010101101101001010122221122211221111112112221212121112211112111221221111222221221212221112211111111111111111111", "positions_angstrom": [[9.131, 5.403, 11.454], [8.884, 5.113, 9.931], [6.28, 6.875, 10.804], [1.648, 9.165, 5.74], [3.771, 7.743, 5.362], [7.476, 1.032, 6.003], [9.134, 8.338, 12.627], [8.667, 5.42, 8.416], [7.057, 4.556, 13.518], [8.93, 9.696, 11.785], [4.819, 2.69, 11.675], [5.131, 8.196, 6.149], [1.33, 3.267, 17.701], [7.151, 5.95, 8.296], [3.136, 3.356, 7.305], [5.604, 8.614, 12.224], [9.757, 3.975, 6.394], [8.115, 4.478, 12.277], [4.71, 3.02, 7.277], [6.343, 3.113, 13.802], [1.875, 4.262, 9.55], [0.182, 9.459, 6.356], [2.316, 7.725, 6.058], [6.136, 0.165, 8.025], [9.752, 8.157, 6.019], [8.655, 4.036, 7.582], [6.038, 0.501, 6.466], [1.096, 0.42, 12.869], [9.465, 2.635, 5.589], [1.501, 4.238, 11.12], [4.958, 1.707, 6.339], [1.26, 6.576, 5.639], [10.224, 6.617, 6.204], [0.917, 9.649, 13.804], [9.368, 1.544, 12.161], [5.257, 2.012, 10.263], [0.165, 8.375, 13.185], [5.891, 5.716, 7.307], [1.317, 1.88, 8.607], [0.708, 3.971, 7.111], [6.083, 10.5, 9.593], [4.916, 2.479, 13.337], [0.189, 0.71, 8.766], [9.818, 6.382, 7.775], [4.751, 8.722, 15.117], [0.458, 9.828, 7.932], [9.933, 0.17, 5.64], [6.786, 1.362, 10.258], [9.016, 1.282, 6.356], [1.251, 2.681, 11.592], [6.062, 6.858, 6.133], [0.266, 0.443, 10.342], [9.345, 1.273, 7.977], [4.539, 5.926, 8.199], [4.582, 0.5, 10.105], [2.402, 7.455, 7.668], [3.626, 7.413, 10.074], [9.585, 5.311, 5.466], [0.403, 1.316, 11.688], [2.67, 4.935, 12.042], [4.741, 8.423, 7.72], [0.084, 9.97, 15.244], [9.652, 5.241, 15.147], [5.104, 2.772, 8.822], [3.269, 8.045, 15.019], [5.697, 9.625, 5.643], [1.774, 3.389, 8.176], [0.199, 5.056, 11.558], [5.662, 4.224, 6.708], [10.378, 8.481, 17.382], [3.788, 7.325, 8.475], [6.684, 9.125, 10.116], [4.538, 4.707, 23.163], [8.038, 9.96, 23.181], [6.288, 2.043, 22.066], [8.038, 0.928, 21.789], [2.553, 7.787, 16.496], [4.535, 5.256, 17.816], [6.29, 8.665, 23.55], [4.539, 3.454, 21.578], [8.042, 8.709, 21.596], [8.166, 4.778, 14.756], [5.886, 5.615, 13.324], [6.286, 5.854, 23.596], [6.285, 0.609, 23.602], [7.892, 7.967, 17.659], [6.342, 10.511, 18.701], [2.862, 6.33, 17.997], [4.51, 8.961, 19.596], [2.448, 4.853, 14.101], [6.3, 7.804, 19.938], [4.538, 0.927, 21.781], [5.125, 10.023, 16.738], [1.029, 3.93, 19.524], [4.538, 9.961, 23.178], [1.038, 0.928, 21.782], [1.038, 4.709, 23.168], [8.115, 8.92, 19.496], [4.54, 8.707, 21.595], [6.15, 9.819, 13.73], [8.037, 4.707, 23.167], [10.234, 4.494, 16.518], [2.788, 0.611, 23.599], [4.983, 8.318, 17.736], [0.634, 0.647, 18.174], [3.307, 6.684, 14.137], [2.79, 7.297, 22.075], [9.785, 3.415, 23.542], [3.482, 10.574, 19.166], [2.866, 4.859, 19.678], [4.51, 3.779, 19.385], [9.636, 6.428, 18.073], [9.791, 8.668, 23.552], [7.973, 3.73, 19.339], [10.059, 2.163, 19.775], [6.263, 4.764, 19.695], [8.039, 6.183, 21.783], [9.787, 2.046, 22.07], [4.313, 2.105, 18.165], [9.79, 7.298, 22.076], [2.79, 5.856, 23.596], [3.114, 7.589, 19.616], [9.419, 7.471, 19.825], [9.696, 4.747, 19.612], [4.923, 0.901, 13.832], [2.789, 3.416, 23.534], [1.034, 3.455, 21.584], [9.789, 0.61, 23.603], [2.788, 2.044, 22.065], [8.038, 3.455, 21.581], [2.14, 4.916, 16.203], [9.788, 5.856, 23.596], [1.04, 6.18, 21.782], [7.985, 5.224, 17.888], [1.038, 8.706, 21.594], [8.793, 8.708, 15.905], [1.038, 9.962, 23.177], [6.289, 7.298, 22.075], [6.287, 3.413, 23.535], [1.328, 9.81, 16.915], [6.252, 2.122, 19.971], [3.201, 10.42, 16.558], [4.54, 6.18, 21.778], [2.788, 8.668, 23.548], [3.479, 1.429, 19.007], [8.536, 0.462, 12.247], [6.965, 9.871, 15.778], [6.283, 6.412, 18.195], [6.723, 1.365, 18.88], [3.654, 3.281, 14.02], [10.154, 0.943, 19.083], [0.414, 5.06, 14.156], [1.091, 4.212, 16.77], [9.428, 6.755, 15.806], [7.593, 2.084, 18.13], [6.24, 8.173, 10.993], [8.941, 6.962, 11.878], [1.012, 5.882, 18.421], [2.791, 2.246, 19.915], [9.21, 10.502, 19.369], [7.407, 0.541, 12.952], [8.168, 8.489, 13.962], [4.506, 6.523, 11.826], [2.357, 9.153, 14.282]]}, "notes_on_the_results": {"known_limit": "Where our DFT code holds a lanthanide's 4f shell in the core, it uses pslibrary's PAW files with an added f projector. That projector was set by agreement with VASP, so a repeat in VASP isn't wholly independent. "}, "run_times": ["melt and quench of 2 cells with the learned potential PET-MAD, 64 runs (164 atoms): 2,099 to 4,952 s each on 4 vCPUs (AMD EPYC, Intel Xeon).", "r²SCAN relaxation in our DFT code, 128 runs (164 atoms): 104 to 811 s each on 16 vCPUs (AMD EPYC, Intel Xeon).", "HSE06 single point in our DFT code, 4 runs (164 atoms): 453 to 1,046 s each on 16 vCPUs (AMD EPYC, Intel Xeon)."]}